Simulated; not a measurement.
{"material": "amorphous Zn₄₂Sn₃₁Ga₂₂In₅ oxide", "nominal_atomic_percent": {"Ga": 9.0, "In": 2.04, "O": 59.1, "Sn": 12.68, "Zn": 17.18}, "how_its_cells_were_made": "The learned potential PET-MAD-S 1.6 cooled 6 melts of about 99 atoms (starting temperature 3400 to 4000 K) at 76 to 87 K/ps, with its pressure corrected to DFT's, to 45% of their starting temperature, and then to 300 K in a few ps. VASP, in r²SCAN+rVV10 without spin, then relaxed each glass's atoms and volume at 0 K. Springs kept the hot anions from pairing. So fast a quench leaves more disorder than a real glass has, and the composition may really crystallise or unmix.", "cells": 6, "density": {"method": "The volume that VASP's r²SCAN+rVV10 gave after the learned potential's quench.", "known_error": "It was 4% from the measured density (root mean square) in 45 oxide glasses and dense films.", "g_per_cm3": 6.05}, "thermal_conductivity": {"method": "Calculated by the harmonic theory of Allen and Feldman, in r²SCAN+rVV10 without spin, by our plane-wave PAW DFT code. That relaxed each cell's atoms again at its volume, to 0.003 eV/Å, and found its force constants by perturbation theory, at 500 eV and Γ. They were interpolated to 4×4×4 wavevectors, with the long-ranged forces of the Born charges. A mode's diffusivity sums its couplings to the others by the heat flux, and we gave that sum's delta function a Gaussian's standard deviation of 1 to 1.1 meV, which is four spacings of the lower half of the modes. The modes have Bose–Einstein statistics, and the structure is frozen at every temperature. Anharmonicity, the long free paths of sound waves, any electrons' heat and a film's interfaces are left out.", "known_error": "It usually reads low, and it failed its check on films. For about 55 bulk oxide glasses at room temperature, it gave a median 0.8 of the measured value, and 0.65 to 1.1 for eight in ten. About a quarter of those were measured as diffusivities, which we multiplied by our own heat capacities. For 19 oxide and nitride films the median was 0.8 too, but that range was 0.5 to 1.6, and it predicted the changes between one laboratory's films no better than assuming none. In–Zn and In–Ga–Zn oxides read 0.45 to 0.75, and no oxide of Hf or Zr could be checked. Other temperatures are nearly unchecked, and the cold values can be much lower still, as Si₃N₄'s was at 100 K.", "numerical_tests": "In tests on three to fourteen oxide cells each, other k-points, a higher cutoff or HSE06 moved the value at 300 K by under 2%. Twice the atoms moved Al₂O₃'s by 2%, and SiO₂'s by −1 ± 8%. VASP's force constants, with our own sum, agreed within 3% in two cells.", "at_300_k_w_per_m_k": 0.828, "its_standard_error_over_the_cells": 0.02, "by_cell_at_300_k_w_per_m_k": {"1": 0.807, "2": 0.801, "3": 0.829, "4": 0.857, "5": 0.789, "6": 0.885}, "thermal_diffusivity_at_300_k_mm2_per_s": 0.315, "by_temperature_w_per_m_k": {"100 K": 0.464, "150 K": 0.612, "200 K": 0.712, "250 K": 0.78, "300 K": 0.828, "400 K": 0.886, "500 K": 0.918, "600 K": 0.936}}, "minimum_thermal_conductivity": {"method": "Cahill and Pohl's formula, for comparison, with the speeds of sound from Voigt's averages of VASP's r²SCAN+rVV10 elastic constants. For those a learned potential proposed how the ions follow a strain.", "known_error": "For about 75 oxides and nitrides, the value at 300 K was a median 1.0 times the measured one, and 0.7 to 1.6 for eight in ten. Such cells' Young's moduli average about a fifth under the measured ones, so the speeds are probably a tenth low.", "longitudinal_and_transverse_speeds_km_per_s": [5.31, 2.66], "at_300_k_w_per_m_k": 0.99, "at_high_temperature_w_per_m_k": 1.1}, "thermodynamics": {"method": "Our harmonic sums over the same r²SCAN+rVV10 modes of our DFT code, at constant volume.", "known_error": "They weren't checked against measurements. They leave out anharmonicity, expansion, the glass transition and the configurational entropy.", "heat_capacity_j_per_g_k": {"100 K": 0.193, "150 K": 0.281, "200 K": 0.348, "250 K": 0.398, "300 K": 0.435, "400 K": 0.481, "500 K": 0.507, "600 K": 0.522}, "vibrational_entropy_at_300_k_j_per_k_and_mole_of_atoms": 21.2, "zero_point_energy_mev_per_atom": 64.6}, "vibrations": {"method": "Our sums over the same harmonic r²SCAN+rVV10 modes and Allen–Feldman diffusivities of our DFT code, with the cells pooled. A participation ratio is 1 where all atoms share a mode's energy equally.", "known_error": "They weren't checked against measurements. In four cells of various glasses, VASP's wavenumbers agreed within about 5 cm⁻¹ (root mean square). So small a cell describes the lowest band poorly, and overstates a localised mode's participation ratio.", "columns": ["per cent of the modes", "their mean diffusivity in mm²/s", "per cent of the conductivity at 300 K", "their mean participation ratio at Γ", "per cent of the infrared intensity at Γ, by the Born charges of every cell"], "by_wavenumber_per_cm": {"0 to 50": [1.6, 0.909, 6.1, 0.18, 0.2], "50 to 100": [8.6, 0.468, 16.4, 0.28, 1.2], "100 to 150": [11.7, 0.4, 18.7, 0.33, 2.1], "150 to 200": [10.2, 0.378, 15.0, 0.39, 4.6], "200 to 250": [8.9, 0.325, 10.8, 0.41, 5.7], "250 to 300": [7.7, 0.246, 6.8, 0.39, 7.2], "300 to 350": [6.6, 0.199, 4.4, 0.33, 10.0], "350 to 400": [5.7, 0.215, 3.9, 0.26, 10.5], "400 to 450": [5.6, 0.218, 3.6, 0.24, 11.9], "450 to 500": [5.9, 0.244, 3.9, 0.25, 12.8], "500 to 550": [6.0, 0.233, 3.5, 0.24, 10.4], "550 to 600": [5.6, 0.223, 2.8, 0.22, 8.0], "600 to 650": [5.4, 0.193, 2.1, 0.19, 6.6], "650 to 700": [4.5, 0.16, 1.3, 0.16, 4.4], "700 to 750": [3.5, 0.087, 0.5, 0.1, 2.5], "750 to 800": [2.1, 0.051, 0.2, 0.05, 1.8], "800 to 850": [0.3, 0.014, 0.0, 0.03, 0.3]}}, "dielectric_response": {"method": "Perturbation theory in r²SCAN+rVV10 by our DFT code, on a shifted 2×2×2 mesh, with the ions' part from the harmonic modes at Γ. One soft mode can dominate that part in a cell, so these are medians over every cell.", "known_error": "These weren't themselves checked against measurements. In 356 oxide cells both constants were a median 2% above those of a method in VASP, whose static constant erred by about 25% against measured oxides. That one was 1.6 to 1.8 times too high for five of nine films with much La or Zr, and only 0.4 to 0.6 of the four highest measured constants, those of Nb₂O₅, SrTa₂O₆, LaLuO₃ and a bismuth borate.", "electronic_dielectric_constant": 4.18, "static_dielectric_constant": 14.8, "mean_born_charges_e": {"Ga": 2.99, "In": 3.28, "O": -2.06, "Sn": 3.97, "Zn": 2.19}}, "run_times": ["r²SCAN+rVV10 relaxation, perturbation theory with a field and Allen–Feldman sums in our DFT code, 6 runs (98 to 100 atoms): 564 to 714 s each on 16 vCPUs (AMD EPYC)."]}